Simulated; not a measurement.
{"material": "amorphous As₃₁Ge₃₀Se₃₉", "family": "infrared chalcogenide glasses", "design": {"base": "Ge", "second": "As", "second_percent": 31, "third": "Se", "third_percent": 39, "fourth": null, "fourth_percent": 0}, "nominal_atomic_percent": {"As": 31.0, "Ge": 30.0, "Se": 39.0}, "method": "One cell of this glass, which learned potentials quenched from the melt and DFT then relaxed. One cell's values scatter about the glass's. The melts were cooled under a load, which was chosen to bring six trial glasses near their measured densities. So fast a quench leaves more disorder than a real glass has, and the composition may really crystallise or unmix. VASP then calculated the cells in r²SCAN+rVV10 at one k-point, without spin. A cell counts as relaxed if no force is over 0.15 eV/Å. A learned potential proposes how the ions follow a strain or a field, and directions in which it slides are pinned. That can leave one cell's modulus a fifth too high. The moduli are Voigt's averages, an upper bound. Neighbours are counted within 0.4 Å of the sum of their covalent radii but not across four-membered rings, and their means are over the atoms. The mean bond length averages each kind of bond's median. The formation energy is from the elements' crystals and molecules, whose runs had their own cutoff and k-meshes, with no correction. The electrons' responses are plain r²SCAN's. The spectrum is of independent electrons on a finer mesh, with the empty bands raised by HSE06's shift. Tauc's line is fitted where α is 100,000 to 400,000 per cm. The index is at 1550 nm, from that spectrum alone. The index leaves out the defects' absorption, below the Tauc gap or under 0.25 eV in r²SCAN. A nearly gapless cell's index can be a fifth from the others'.", "check_against_measurements": {"summary": "Against measurements on chalcogenide films and glasses, this method's mean error, and its root-mean-square error in a change, were: density 3% low and 4% (32 cases, and 1 with no value); Young's modulus 14% low and 20% (32 cases); index 7% high and 11% (18 cases); dielectric constant κ 4% high and 24% (8 cases, and 2 with no value); Tauc gap 22% low and 29% (27 cases). Over amorphous materials of all sorts, they were 1% high and 2% for 50 bond lengths, and 1% high and 13% for 53 coordination numbers. Between like materials the Tauc gap did no better than predicting no change. There were too few cases to judge dielectric constant κ. No formation energy or thermal conductivity was compared.", "properties": {"density": {"bar": "met", "least_change_taken_as_resolved": "10%"}, "Young's modulus": {"bar": "missed, with an error in a change of 20%, against a bar of 13% and 44% for predicting no change", "least_change_taken_as_resolved": "22%"}, "refractive index": {"bar": "missed, with an error in a change of 11%, against a bar of 3.5% and 22% for predicting no change", "least_change_taken_as_resolved": "13%"}, "mean bond length": {"bar": "missed, with an error in a change of 2.7% among films, against a bar of 2% and 22% for predicting no change", "least_change_taken_as_resolved": "4%"}, "mean coordination number": {"bar": "missed, with an error in a change of 13% (15% among films), against a bar of 10% and 69% for predicting no change", "least_change_taken_as_resolved": "17%"}}, "failed": {"Tauc gap, between like materials": "an error in a change of 29%, against a bar of 9% and 24% for predicting no change"}}, "atoms_in_the_cell": {"As": 30, "Ge": 29, "Se": 38}, "density_g_per_cm3": 4.626, "youngs_modulus_gpa": 23.939, "mean_coordination": 2.845, "mean_bond_length_angstrom": 2.449, "formation_energy_ev_per_atom": -0.054, "refractive_index": 3.415, "tauc_gap_ev": 0.936, "bulk_modulus_gpa": 19.713, "shear_modulus_gpa": 9.224, "hse06_gap_between_levels_at_gamma_ev": 0.874, "failures": ["It gave no response to a field. The electrons didn't reach self-consistency."], "structure_from_the_learned_potential": {"cubic_cell_side_angstrom": 13.872, "positions_angstrom": {"As": [[1.168, 7.191, 12.031], [8.735, 12.358, 13.071], [6.177, 5.634, 10.86], [9.715, 6.094, 10.971], [8.244, 7.584, 12.667], [10.618, 6.863, 3.908], [5.857, 11.516, 6.653], [1.367, 6.541, 1.573], [9.191, 5.974, 2.06], [2.69, 4.41, 11.22], [4.129, 5.565, 9.462], [3.959, 2.329, 10.793], [11.402, 9.402, 11.299], [4.135, 2.168, 5.226], [3.001, 8.39, 1.124], [4.046, 9.662, 9.98], [2.587, 12.973, 11.403], [8.058, 5.821, 9.179], [4.474, 4.52, 4.459], [7.7, 9.684, 11.378], [6.213, 8.506, 9.814], [3.909, 13.52, 9.364], [3.373, 1.006, 12.784], [11.35, 7.473, 9.725], [8.926, 3.634, 2.88], [9.113, 6.842, 5.885], [9.295, 8.805, 7.411], [6.838, 6.458, 2.678], [3.566, 10.743, 12.134], [3.202, 1.798, 2.916]], "Ge": [[9.513, 10.512, 5.675], [6.824, 9.283, 7.552], [9.152, 0.153, 0.942], [13.769, 9.299, 11.904], [1.141, 2.337, 12.726], [11.486, 8.972, 2.91], [6.169, 13.694, 3.558], [11.995, 2.22, 1.072], [9.404, 11.563, 9.356], [2.787, 7.545, 10.16], [0.995, 12.971, 6.701], [13.489, 1.337, 8.962], [11.494, 3.615, 7.232], [8.892, 3.489, 8.9], [3.894, 11.381, 8.184], [10.448, 8.423, 13.341], [8.774, 2.624, 0.616], [5.915, 10.889, 12.761], [7.299, 7.839, 4.627], [13.692, 6.361, 10.093], [13.391, 8.2, 1.41], [12.92, 5.753, 4.623], [1.95, 7.035, 3.912], [6.198, 3.236, 11.345], [12.21, 0.356, 5.418], [13.833, 9.695, 8.128], [12.225, 12.729, 12.517], [6.543, 7.951, 0.724], [7.09, 13.59, 7.533]], "Se": [[1.208, 7.473, 8.308], [0.425, 2.452, 1.223], [10.028, 13.416, 11.319], [11.182, 2.947, 3.219], [10.034, 9.916, 1.262], [12.726, 12.946, 7.732], [2.207, 0.768, 8.013], [11.557, 13.691, 1.094], [6.625, 3.212, 13.72], [0.643, 13.575, 4.507], [12.106, 5.855, 6.965], [13.298, 0.899, 11.628], [6.446, 1.748, 4.896], [11.231, 3.258, 9.584], [11.648, 10.677, 4.604], [6.063, 10.259, 1.179], [2.004, 10.756, 6.773], [3.976, 3.964, 2.167], [9.379, 12.669, 6.807], [9.306, 2.903, 6.591], [0.681, 10.804, 10.223], [3.836, 8.401, 3.416], [0.836, 4.154, 9.642], [8.477, 13.176, 3.077], [4.756, 0.348, 1.758], [13.304, 2.467, 6.265], [7.606, 1.852, 10.028], [6.507, 13.196, 12.851], [4.751, 12.02, 4.549], [7.017, 12.111, 9.528], [4.53, 7.027, 13.668], [10.693, 3.244, 13.235], [7.822, 10.1, 4.055], [0.11, 10.234, 0.215], [12.018, 6.736, 0.076], [0.091, 8.053, 4.956], [2.378, 5.219, 5.39], [5.579, 7.664, 6.29]]}}, "structure_relaxed_by_dft": {"cubic_cell_side_angstrom": 13.821, "positions_angstrom": {"As": [[1.224, 7.122, 11.982], [8.694, 12.368, 13.017], [6.149, 5.535, 10.703], [9.688, 6.053, 10.913], [8.114, 7.524, 12.713], [10.56, 6.91, 3.898], [5.55, 10.99, 6.176], [1.372, 6.604, 1.708], [9.149, 6.018, 2.041], [2.774, 4.281, 11.316], [4.055, 5.415, 9.375], [3.973, 2.169, 10.769], [11.353, 9.308, 11.272], [4.191, 2.36, 5.176], [3.0, 8.466, 1.205], [4.027, 9.578, 9.995], [2.504, 12.78, 11.342], [8.092, 5.7, 9.094], [4.472, 4.737, 4.417], [7.6, 9.661, 11.474], [6.153, 8.391, 9.982], [3.822, 13.286, 9.292], [3.456, 0.81, 12.742], [11.281, 7.404, 9.695], [8.952, 3.651, 2.848], [9.109, 6.767, 5.906], [9.295, 8.691, 7.461], [6.773, 6.458, 2.674], [3.497, 10.618, 12.148], [3.473, 1.992, 2.765]], "Ge": [[9.395, 10.43, 5.749], [6.723, 9.169, 7.666], [9.118, 0.193, 0.969], [13.732, 9.214, 11.873], [1.251, 2.164, 12.755], [11.372, 9.041, 2.903], [6.269, 0.154, 3.588], [12.08, 2.168, 1.088], [9.131, 11.433, 9.372], [2.783, 7.445, 10.078], [0.872, 12.819, 6.651], [13.484, 1.344, 8.913], [11.578, 3.592, 7.122], [8.886, 3.358, 8.704], [3.877, 11.152, 8.024], [10.341, 8.377, 13.314], [8.858, 2.659, 0.571], [5.834, 10.912, 12.82], [7.205, 7.707, 4.725], [13.648, 6.228, 10.087], [13.314, 8.264, 1.488], [12.894, 5.829, 4.542], [1.958, 7.128, 4.032], [6.241, 3.115, 11.116], [12.112, 0.412, 5.37], [13.648, 9.514, 8.124], [12.123, 12.626, 12.433], [6.555, 8.119, 0.819], [6.64, 13.063, 7.279]], "Se": [[1.204, 7.364, 8.243], [0.574, 1.986, 1.33], [9.983, 13.395, 11.213], [11.272, 3.072, 3.178], [9.936, 9.964, 1.243], [12.564, 12.946, 7.735], [2.214, 0.617, 7.871], [11.503, 13.636, 1.154], [7.004, 3.685, 13.375], [0.524, 13.389, 4.442], [12.137, 5.858, 6.908], [13.294, 0.843, 11.565], [6.545, 1.994, 5.096], [11.233, 3.191, 9.465], [11.49, 10.729, 4.602], [5.927, 10.414, 1.322], [1.802, 10.58, 6.785], [3.838, 4.323, 2.106], [9.141, 12.584, 6.803], [9.44, 2.821, 6.391], [0.661, 10.696, 10.165], [3.851, 8.481, 3.508], [0.868, 4.018, 9.826], [8.516, 13.196, 3.132], [5.408, 1.151, 1.65], [13.411, 2.441, 6.192], [7.479, 1.701, 9.667], [6.469, 13.226, 12.771], [4.553, 12.562, 4.254], [6.802, 12.015, 9.558], [4.533, 7.151, 13.646], [10.844, 3.177, 13.166], [7.631, 10.029, 4.168], [0.116, 10.253, 0.204], [11.994, 6.766, 0.142], [0.047, 8.151, 4.983], [2.37, 5.262, 5.45], [5.61, 7.33, 6.469]]}}, "run_times": ["melt and quench on a learned NEP in LAMMPS, and an anneal on PET-MAD-S 1.6, 6 runs (97 to 103 atoms): 737 to 1,331 s each on 4 vCPUs (AMD EPYC, Intel Xeon).", "r²SCAN+rVV10 relaxation in VASP, 6 runs (97 to 103 atoms): 491 to 1,533 s each on 16 vCPUs (AMD EPYC, Intel Xeon).", "r²SCAN response to a field in VASP, with no result: 5,835 s on 16 vCPUs (AMD EPYC).", "r²SCAN+rVV10 elastic constants in VASP, 6 runs (97 to 103 atoms): 662 to 1,570 s each on 16 vCPUs (AMD EPYC, Intel Xeon).", "HSE06 levels in VASP, 4 runs (97 to 103 atoms): 158 to 241 s each on 16 vCPUs (AMD EPYC, Intel Xeon).", "r²SCAN optical spectrum in VASP, 4 runs (97 to 103 atoms): 304 to 610 s each on 16 vCPUs (AMD EPYC, Intel Xeon).", "r²SCAN response to a field in VASP, 3 runs (97 to 103 atoms): 1,370 to 3,861 s each on 16 vCPUs (AMD EPYC, Intel Xeon).", "r²SCAN+rVV10 force constants in VASP, 3 runs (97 to 103 atoms): 456 to 850 s each on 16 vCPUs (AMD EPYC)."]}